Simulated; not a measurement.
{"formula": "V12Sn3Ge", "space_group": "Pmmm", "property": "magnetic moments under pressure", "method": {"name": "r²SCAN, from cells of slightly less and more volume with the shape and atoms relaxed, at 0 K", "program": "dft", "known_error": "In our tests of r²SCAN on three strongly magnetic metals, the net moment's fall with pressure was within 12% of the measured one in two of them, but three times too small in YFe₂, and in 29 crystals whose d ln m/d ln V was 1 or more, another meta-GGA found no magnetic order in half, and typically differed by a factor of two in the rest."}, "notes": ["The values leave out spin–orbit coupling.", "The remaining notes are on the crystal's structure and ground state.", "r²SCAN can give a metal moments that are too large, or that the real one lacks, and can choose the wrong order."], "caution": "Some of these results are doubtful; see the notes after them.", "values": {"log_moment_slope_with_log_volume": 6.63, "hydrostatic_bulk_modulus_GPa": 137}, "structure": {"cell": {"a": 4.913, "b": 4.919, "c": 9.853}, "sites": [["V", "2i", 0.2476, 0, 0], ["V", "2j", 0.2679, 0, 0.5], ["V", "2r", 0, 0.5, 0.1264], ["V", "2r", 0, 0.5, 0.3792], ["V", "4v", 0.5, 0.2553, 0.2642], ["Sn", "1f", 0.5, 0.5, 0], ["Sn", "2q", 0, 0, 0.2536], ["Ge", "1h", 0.5, 0.5, 0.5]], "relaxed_in": "r²SCAN", "starting_structure": "a calculated one from the Alexandria database"}, "ground_state": {"method": "r²SCAN", "program": "dft", "energy_above_hull_meV_per_atom": 33, "magnetic_order": "antiferromagnetic"}, "notes_on_the_results": {"notes": ["With 2% less and more volume (steps of 0.02 in ln V), and the shape and atoms relaxed, in the same magnetic order, the pressure changes by +2.86 and −2.63 GPa, which is a bulk modulus of 137 GPa. Each 1% of volume changes a by 0.31%, b by 0.34% and c by 0.35%.", "The integral of the spin density's size, which is 0.63 μB per atom, changes by −13.49% when squeezed and by +13.05% when stretched, so d ln m/d ln V is 6.63.", "A small strain leads to a lower energy, so the structure may be unstable, and these results are for it with its symmetry kept.", "The remaining notes are on the crystal's structure and ground state.", "In its magnetic order, a distortion strains the crystal by up to 0.3% and shifts atoms by up to 0.08 Å, which is averaged out in the structure that is given."]}, "run_times": {"this_property": ["r²SCAN relaxation in a fixed cell, 7 runs (16 atoms, 360 k-points, spin-polarised): from 3.2 min (3 steps) to 8.1 min (6 steps) on 16 vCPUs, summing to 37 min."]}}